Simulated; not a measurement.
{"formula": "C4H7O2N", "space_group": "P2_1", "property": "refractive index and optical absorption", "method": {"name": "r²SCAN+rVV10 by independent particles, moved to HSE06's gap, without excitons, local fields, phonons or spin–orbit coupling", "program": "dft", "known_error": "In our tests on three crystals of molecules or rare-gas atoms the refractive index was 6 to 9% too high, partly because their relaxed cells are denser than the measured ones."}, "notes": ["Local fields, which are strong in a molecule or a molecular ion, would lower the index most along its bonds, and can halve the birefringence, though they hardly changed a carbonate's.", "The onsets rest on HSE06's gap, which is too narrow in such crystals, and leave out excitons, which lower a real edge and so take back much of that error, or reverse it. In our two tests, that gap lay 0.3 and 0.4 eV above the measured edge of absorption.", "Coordinates of k are in the reciprocal axes of the conventional cell.", "The remaining notes are on the crystal's structure and ground state.", "In a crystal of molecules, the gap in r²SCAN+rVV10 was typically 35 to 45% narrower than by G₀W₀ in our tests."], "values": {"refractive_index_at_long_wavelengths": 1.59, "electronic_permittivity": 2.53, "refractive_index_at_589_nm": 1.6, "refractive_index_at_589_nm_by_polarisation": {"along b": 1.55, "at 51° from c": 1.61, "at 24° from a": 1.66}, "birefringence_at_long_wavelengths": 0.103, "birefringence_at_589_nm": 0.109, "abbe_number": 64, "onset_of_direct_absorption_at_1_per_μm_eV": 6.75, "onset_above_band_gap_eV": 0.24, "onset_of_direct_absorption_at_10_per_μm_eV": 7.4, "direct_absorption_at_589_nm_per_μm": 0, "efficiency_of_an_ideal_solar_cell_0.5_μm_thick_by_direct_absorption_percent": 0.0}, "structure": {"cell": {"a": 5.675, "b": 7.005, "c": 6.438, "beta": 117.05}, "sites": [["C", "2a", 0.1578, 0.0244, 0.2355], ["C", "2a", 0.1152, 0.3807, 0.6701], ["C", "2a", 0.1412, 0.5415, 0.8432], ["C", "2a", 0.3301, 0.5, 0.096], ["H", "2a", 0.1514, 0.4191, 0.5231], ["H", "2a", 0.2025, 0.679, 0.8038], ["H", "2a", 0.2779, 0.1466, 0.3287], ["H", "2a", 0.2281, 0.736, 0.3577], ["H", "2a", 0.2133, 0.9759, 0.1028], ["H", "2a", 0.2168, 0.2484, 0.7511], ["H", "2a", 0.2959, 0.8992, 0.581], ["O", "2a", 0.2542, 0.527, 0.2497], ["O", "2a", 0.4428, 0.9426, 0.8638], ["N", "2a", 0.1776, 0.8669, 0.4029]], "relaxed_in": "r²SCAN+rVV10", "starting_structure": "a measured one from the Crystallography Open Database"}, "ground_state": {"method": "r²SCAN+rVV10", "program": "dft", "energy_above_hull_meV_per_atom": 192, "magnetic_order": "none"}, "notes_on_the_results": {"notes": ["Every transition is moved up by 1.30 eV, which makes the least direct gap 6.52 eV, as in HSE06. That is also its band gap.", "The transition across r²SCAN+rVV10's least direct gap, at the zone-boundary point k = (0.5, 0, −0.5), is forbidden or nearly so: its Kane energy 2|p|²/m is under 0.01 eV. The first transition at that point whose mean Kane energy is 1 eV or more lies 1.50 eV higher.", "Some polarisation reaches 1 per μm at 6.72 eV, and at 6.86 eV all of them do, a spread of 0.15 eV. The first polarisation lies along a and the last along b, 90° apart.", "Up to 14 eV, the mean ε₂, smoothed by 0.1 eV, has peaks of 2.5 at 7.9 eV, 0.89 at 8.7 eV, 1.6 at 9.5 eV and 1.8 at 10.3 eV.", "The remaining notes are on the crystal's structure and ground state.", "Its volume ends 7% smaller and its cell's b ends 11% shorter than in the measured structure from which it began. The calculation leaves out thermal and zero-point expansion."]}, "run_times": {"this_property": ["HSE06 single point with band energies (28 atoms, 24 k-points, bands at 4 k-points): 14 s on 16 vCPUs (AMD EPYC).", "r²SCAN+rVV10 single point with independent-particle optics (28 atoms, 90 k-points, 101 bands, k·p interpolation between the k-points): 21 s on 16 vCPUs (AMD EPYC).", "r²SCAN+rVV10 single point with independent-particle optics (28 atoms, 90 k-points, 1 k-point for the optics, 43 empty bands): 21 s on 16 vCPUs (AMD EPYC).", "Together these used 15 vCPU-minutes."]}}